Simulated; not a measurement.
{"formula": "MnCo6In5", "space_group": "Cmmm", "property": "plasma frequency and Fermi velocity", "method": {"name": "r²SCAN", "program": "The DFT code and BoltzTraP2 26.3.1", "known_error": "In our tests on 28 metals, its plasma frequencies missed the measured ones by 13% in the median and were mostly too high, most of all in the magnets Fe and FeSn, at 1.7 and 2.6 times the measured."}, "notes": ["BoltzTraP2 interpolated the bands from 692 irreducible k-points. The sums over the Fermi surface are at 300 K, without spin–orbit coupling. The plasma frequency is Drude's, unscreened. All electrons are taken to have one mean free path λ, which isn't calculated. Correlations that make electrons heavier are left out.", "These are the figures of the magnetic order that is given, and can change much with that order.", "The remaining notes are on the crystal's structure and ground state.", "r²SCAN puts the magnetic metals Cr, Fe and Co too low in energy beside many of their compounds, so one that has been made can seem unstable, most of all where that element is among its competing phases.", "r²SCAN can give a metal moments that are too large, or that the real one lacks, and can choose the wrong order."], "caution": "The crystal's structure or ground state is in some doubt; see the notes after the results.", "structure": {"cell": {"a": 4.405, "b": 13.22, "c": 6.101}, "sites": [["Mn", "2a", 0, 0, 0], ["Co", "4l", 0, 0.5, 0.2499], ["Co", "8n", 0, 0.1658, 0.2439], ["In", "2d", 0, 0, 0.5], ["In", "4i", 0, 0.34, 0], ["In", "4j", 0, 0.3334, 0.5]], "relaxed_in": "r²SCAN", "starting_structure": "a guess, made by putting other elements into a known structure and scaling its cell"}, "values": {"plasma_frequency_eV": 3.12, "rms_fermi_velocity_1e5_m_per_s": 3.41, "resistivity_times_mean_free_path_1e-16_ohm_m2": 18.6, "lowest_plasma_frequency_eV": 2.42, "highest_plasma_frequency_eV": 4.09, "resistivity_times_mean_free_path_along_best_axis_1e-16_ohm_m2": 11.2, "resistivity_times_mean_free_path_along_worst_axis_1e-16_ohm_m2": 28.2}, "ground_state": {"method": "r²SCAN", "program": "dft", "energy_above_hull_meV_per_atom": 179, "magnetic_order": "antiferromagnetic", "kind_of_order_is_decided_in_this_method": false}, "notes_on_the_results": {"notes": ["The plasma frequency is 4.09 eV along a, 2.57 along c and 2.42 along b, with a root mean square of 3.12. On their own k-mesh, these sums have 0.47 states per eV and atom at the Fermi level.", "The resistivity times λ is 11.2 × 10⁻¹⁶ Ω m² along a, 27.9 along c and 28.2 along b, with a harmonic mean of 18.6.", "The remaining notes are on the crystal's structure and ground state.", "The magnetic order is undecided, since the lowest states are too close to rank with confidence."]}, "run_times": {"this_property": ["r²SCAN single point with band energies, 13 runs (24 atoms, 288 k-points, spin-polarised): from 46 s (bands at 44 k-points) to 4.5 min (bands at 160 k-points) on 16 vCPUs, summing to 24 min.", "BoltzTraP2, band interpolation and Boltzmann transport, 4 runs (24 atoms, 26 bands): from 6 s (44 irreducible k-points) to 11 s (692 irreducible k-points) on 4 vCPUs (AMD EPYC), summing to 31 s.", "Together these used 6.5 vCPU-hours."]}}